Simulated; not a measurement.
{"formula": "Sr3Sc2HfAs6", "space_group": "C2/m", "property": "band gap", "method": {"name": "HSE06, without phonons or spin–orbit coupling", "program": "dft", "known_error": "In our tests HSE06 closed several narrow gaps, of up to 0.3 eV, and an optical one of 0.75 eV. A zero can also be false where the real crystal has a lower symmetry."}, "values": {"band_gap_eV": 0.0}, "structure": {"cell": {"a": 7.01, "b": 12.158, "c": 7.375, "beta": 108.54}, "sites": [["Sr", "2a", 0, 0, 0], ["Sr", "4g", 0, 0.332, 0], ["Sc", "4h", 0, 0.1664, 0.5], ["Hf", "2d", 0, 0.5, 0.5], ["As", "4i", 0.241, 0, 0.7097], ["As", "8j", 0.2341, 0.3355, 0.7091]], "relaxed_in": "r²SCAN+rVV10", "starting_structure": "a calculated one from the Alexandria database"}, "ground_state": {"method": "r²SCAN+rVV10", "program": "dft", "energy_above_hull_meV_per_atom": 84, "band_gap_eV": 0.0, "band_gap_with_spin_orbit_eV": 0.0, "magnetic_order": "none"}, "run_times": {"this_property": ["HSE06 single point with band energies (12 atoms, 4×4×4 k-mesh, bands at 6 k-points): 47 s on 16 vCPUs (AMD EPYC)."]}}